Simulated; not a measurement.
{"formula": "CaAgAs", "space_group": "P2_1/m", "property": "electric field gradients and quadrupole couplings", "method": {"name": "r²SCAN", "program": "dft", "known_error": "These runs use's own PAW data, which differ from the ground state's."}, "notes": ["The gradients are for atoms at rest. Vzz is the tensor's principal value of largest size. A coupling is the size of eQVzz/h, for the isotope's tabulated quadrupole moment Q (Stone, IAEA, INDC(NDS)-0833, 2021). A site's number counts its element's sites in the structure's order."], "caution": "The crystal's structure or ground state is in some doubt; see the notes after the results.", "values": {"sites": {"Ca1": {"Vzz_1e21_V_per_m2": 0.89, "asymmetry": 0.26, "isotope": "43Ca", "quadrupole_coupling_size_MHz": 0.881, "highest_NQR_line_MHz": 0.187}, "Ca2": {"Vzz_1e21_V_per_m2": 0.84, "asymmetry": 0.2, "isotope": "43Ca", "quadrupole_coupling_size_MHz": 0.834, "highest_NQR_line_MHz": 0.178}, "Ca3": {"Vzz_1e21_V_per_m2": 0.51, "asymmetry": 0.21, "isotope": "43Ca", "quadrupole_coupling_size_MHz": 0.505, "highest_NQR_line_MHz": 0.108}, "Ag1": {"Vzz_1e21_V_per_m2": -2.05, "asymmetry": 0.21}, "Ag2": {"Vzz_1e21_V_per_m2": -2.3, "asymmetry": 0.4}, "Ag3": {"Vzz_1e21_V_per_m2": -2.16, "asymmetry": 0.41}, "As1": {"Vzz_1e21_V_per_m2": 12.2, "asymmetry": 0.48, "Vzz_axis": "at 19° to its shortest bond (to Ag)", "isotope": "75As", "quadrupole_coupling_size_MHz": 92.0, "highest_NQR_line_MHz": 47.7}, "As2": {"Vzz_1e21_V_per_m2": -12.2, "asymmetry": 0.43, "Vzz_axis": "towards a neighbouring Ca", "isotope": "75As", "quadrupole_coupling_size_MHz": 91.6, "highest_NQR_line_MHz": 47.2}, "As3": {"Vzz_1e21_V_per_m2": -13.3, "asymmetry": 0.11, "Vzz_axis": "along b", "isotope": "75As", "quadrupole_coupling_size_MHz": 99.7, "highest_NQR_line_MHz": 50.0}}}, "structure": {"cell": {"a": 7.247, "b": 4.284, "c": 12.423, "beta": 90.19}, "sites": [["Ca", "2e", 0.0343, 0.25, 0.123], ["Ca", "2e", 0.1627, 0.25, 0.4177], ["Ca", "2e", 0.5361, 0.25, 0.2083], ["Ag", "2e", 0.1342, 0.25, 0.7069], ["Ag", "2e", 0.5005, 0.25, 0.5875], ["Ag", "2e", 0.6355, 0.25, 0.9587], ["As", "2e", 0.2498, 0.25, 0.9187], ["As", "2e", 0.7529, 0.25, 0.4141], ["As", "2e", 0.7572, 0.25, 0.7498]], "relaxed_in": "r²SCAN", "starting_structure": "a calculated one from the Alexandria database"}, "ground_state": {"method": "r²SCAN", "program": "dft", "energy_above_hull_meV_per_atom": 8, "magnetic_order": "none"}, "notes_on_the_results": {"notes": ["By Löwdin's projections in the DFT code, As1's p orbital along the axis of Vzz holds 1.35 electrons, and the two across it 1.47 each on average; As2's p orbital along the axis of Vzz holds 1.50 electrons, and the two across it 1.39 each on average; As3's p orbital along the axis of Vzz holds 1.50 electrons, and the two across it 1.38 each on average. These counts move charge from anions to cations, so they compare only between sites with like neighbours, and to about 0.03 electron. In our tests an imbalance of under 0.2 electron followed the gradient poorly.", "At Ca1, Ca2, Ca3, Ag1, Ag2 and Ag3, a coarser mesh of k-points may change the gradient by up to a quarter, or by 0.04 × 10²¹ V/m² where it is small.", "The remaining notes are on the crystal's structure and ground state.", "The crystal lies 8 meV per atom above another structure of this formula, a measured one (COD 7209305) in space group P-62m.", "The ground state's bands, in r²SCAN, touch or overlap only slightly, and that functional can close a real gap."]}, "run_times": {"this_property": ["r²SCAN single point with electric field gradients (18 atoms, 504 k-points): 68 s on 16 vCPUs (Intel Xeon).", "r²SCAN single point with electric field gradients on a coarser k-mesh as a check (18 atoms, 224 k-points): 4.2 min on 4 vCPUs (Intel Xeon).", "r²SCAN single point (18 atoms, 120 k-points): 13 s on 16 vCPUs (AMD EPYC).", "Together these used 38 vCPU-minutes."]}}